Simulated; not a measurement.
{"formula": "RbZnMnCl5", "space_group": "C2/c", "property": "orbital make-up of the electronic states", "method": {"name": "r²SCAN+U+rVV10 (U = 1.7 eV on Mn), with Löwdin's projections of the states", "program": "our DFT code", "known_error": "In our tests on eleven compounds of Cr to Ni, VASP's U, which acts on other orbitals than our DFT code's, gave the d states 1 to 9 points more of the valence edge, in one made the lowest empty state another band's, and moved the d states' centre up by up to 0.4 eV and the anion's p down by up to 0.6 in the five where those were compared, while another choice of orbitals often changes a share by 10 to 60% of itself."}, "notes": ["Our DFT code projects the states on free atoms' orbitals, made orthogonal by Löwdin's method, and our own script averages over energy, so counts and shares are approximate.", "A shell's centre is the mean energy of the middle 80% of its filled states, over all its element's atoms, and its marks are the means around their 10% and 90% points. Its count includes its share of the bonds, so a formally empty shell has one too.", "In our tests against measurement (in arXiv:1505.05245 and arXiv:2007.11150), r²SCAN put the d states of Zn and Cd 1.6 to 3.2 eV too high.", "Energies are from the valence-band top, and states are counted down to −12 eV, or −17 for Rb 4p, Zn 3d and Cl 3p. A shell may have gaps between its marks, so its centre is a mean and needn't be a level. Weight in a distant band can pull a mark far out, and the centre too.", "The U lowers the filled states of the shell that it acts on and raises the empty ones, so these figures depend on its size.", "The shares of the highest filled and the lowest empty state are means over any states that are degenerate with them. Those within 0.3 eV can differ, since a flatter band nearby can outweigh that state.", "These states are calculated without spin–orbit coupling, which would split Rb 4p.", "The remaining notes are on the crystal's structure and ground state.", "In our tests on five chlorides and bromides, the gap in r²SCAN with a U was up to 1.5 eV too narrow.", "r²SCAN+U+rVV10 can choose the wrong magnetic order, or give one to a crystal that really has none."], "caution": "Some of these results are doubtful; see the notes after them.", "structure": {"cell": {"a": 8.632, "b": 11.567, "c": 9.094, "beta": 111.83}, "sites": [["Rb", "4e", 0, 0.3475, 0.25], ["Zn", "4e", 0, 0.6882, 0.25], ["Mn", "4a", 0, 0, 0], ["Cl", "4e", 0, 0.0713, 0.25], ["Cl", "8f", 0.111, 0.2027, 0.6074], ["Cl", "8f", 0.1907, 0.4232, 0.9395]], "relaxed_in": "r²SCAN+U+rVV10 (U = 1.7 eV on Mn)", "starting_structure": "a calculated one from the Alexandria database"}, "values": {"filled_shells": {"Rb 4p": {"electrons_per_atom": 6.0, "centre_eV": -8.88, "lower_mark_eV": -8.9, "upper_mark_eV": -8.8}, "Zn 3d": {"electrons_per_atom": 10.0, "centre_eV": -5.56, "lower_mark_eV": -5.7, "upper_mark_eV": -4.2}, "Mn 3d": {"electrons_per_atom": 5.2, "centre_eV": -2.66, "lower_mark_eV": -3.9, "upper_mark_eV": -0.6}, "Cl 3p": {"electrons_per_atom": 5.7, "centre_eV": -2.05, "lower_mark_eV": -4.2, "upper_mark_eV": -1.0}}, "shares_within_0.3_eV_of_the_valence_band_top_percent": {"Cl 3p": 61, "Mn 3d": 35, "Zn 3d": 1, "the rest": 3}, "shares_within_0.3_eV_of_the_conduction_band_bottom_percent": {"Mn 3d": 35, "Cl 3p": 7, "the rest": 58}, "shares_of_the_highest_filled_state_percent": {"Cl 3p": 62, "Mn 3d": 34, "Zn 3d": 1, "the rest": 2}, "shares_of_the_lowest_empty_state_percent": {"Mn 3d": 17, "Cl 3p": 6, "the rest": 76}}, "ground_state": {"method": "r²SCAN+U+rVV10", "program": "our DFT code", "energy_above_hull_meV_per_atom": 15, "magnetic_order": "antiferromagnetic"}, "notes_on_the_results": {"notes": ["The highest energy at which Rb 4p holds most of the states is −8.84 eV, and the next band begins 3.05 eV above that.", "The rest of the states lies in shells that aren't named, such as most elements' outer s, or in no orbital, as between the atoms. At the conduction-band bottom it is so large that the named shells are a poor description. Most metals' empty p shells aren't projected on, so their neighbours' counts and shares take in part of that weight."]}, "run_times": {"this_property": ["Our DFT code, r²SCAN+U+rVV10 single point with density of states (32 atoms, 3×3×3 k-mesh, 245-point k-mesh for the density of states, spin-polarised): 5.2 min on 16 vCPUs (Intel Xeon)."]}}